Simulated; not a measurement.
{"formula": "MnSeO3", "space_group": "P2_1/c", "property": "relaxed structure and formation energy", "method": {"name": "r²SCAN+U (U = 1.7 eV on Mn)", "program": "dft", "known_error": "On oxides and halides with a U in our tests, it missed measured formation enthalpies by 0.03 eV per atom and volumes by 1% on average. Its competing phases and elements may have used any of our builds. Put on one zero, their energies agreed within 0.13 meV per atom in nine of ten, but about one magnetic run in fifty ended in another state."}, "notes": ["A learned potential took the relaxation's first steps, and DFT finished it. No distortion of lower symmetry was looked for, except any that an order of spins or orbitals brings, so the crystal may be unstable against one.", "The hull is built from a list of measured and predicted phases of these elements, in the same method. Most of those were relaxed by a learned potential and then loosely by DFT, which in a few left the potential's cell as it was.", "The energies of the metals with a U, and of O₂, F₂ and Cl₂, each have a shift that is fitted to measured formation enthalpies.", "A label such as Mn1 counts that element's sites, in the structure's order.", "The formation energy is relative to Mn's fitted energy, trigonal Se and O₂'s fitted energy.", "A real form can lie above another if it is made at high pressure or temperature. DFT can also misrank two forms, as r²SCAN puts rutile above anatase, and hcp Co above bcc.", "In our tests on oxides, the gap in r²SCAN with a U missed measured ones by 0.5 eV on average, and was about as often too wide as too narrow.", "r²SCAN+U can choose the wrong magnetic order, or give one to a crystal that really has none."], "structure": {"cell": {"a": 5.269, "b": 8.353, "c": 13.798, "beta": 98.89}, "sites": [["Mn", "4e", 0.0298, 0.2343, 0.2508], ["Mn", "4e", 0.4193, 0.0767, 0.6021], ["Se", "4e", 0.1331, 0.7177, 0.5034], ["Se", "4e", 0.4854, 0.5376, 0.3144], ["O", "4e", 0.0136, 0.2403, 0.8986], ["O", "4e", 0.1157, 0.2474, 0.091], ["O", "4e", 0.2291, 0.0446, 0.7406], ["O", "4e", 0.3087, 0.6082, 0.0016], ["O", "4e", 0.3302, 0.0633, 0.2756], ["O", "4e", 0.3567, 0.7244, 0.322]], "relaxed_in": "r²SCAN+U (U = 1.7 eV on Mn)", "before_relaxation": {"source": "a measured one from the Crystallography Open Database", "space_group": "P2_1/c", "cell": {"a": 5.254, "b": 8.254, "c": 13.785, "beta": 99.01}, "sites": [["Mn", "4e", 0.0259, 0.2273, 0.2512], ["Mn", "4e", 0.4149, 0.0797, 0.6005], ["Se", "4e", 0.1343, 0.7154, 0.5049], ["Se", "4e", 0.4839, 0.5319, 0.3139], ["O", "4e", 0.0117, 0.241, 0.8986], ["O", "4e", 0.1108, 0.2431, 0.0895], ["O", "4e", 0.2236, 0.0472, 0.7407], ["O", "4e", 0.3114, 0.612, 0.0025], ["O", "4e", 0.3335, 0.0585, 0.2757], ["O", "4e", 0.3606, 0.7199, 0.3236]]}}, "values": {"formation_energy_eV_per_atom": -1.445, "energy_above_hull_meV_per_atom": 6, "band_gap_eV": 3.75, "gap_is_direct": false, "least_direct_gap_eV": 3.82, "density_g_per_cm3": 4.03, "volume_Å3_per_atom": 15.0, "magnetic_order": "antiferromagnetic", "kind_of_order_is_decided_in_this_method": true, "net_moment_μB_per_formula_unit": 0.0, "dimensions_of_bonding": 3, "is_polar": false, "nearest_neighbours_Å": {"Se–O": 1.67, "Mn–O": 2.06}, "neighbours": {"Mn1": "6 O (5 at 2.06 to 2.32 and 1 at 2.71 Å)", "Mn2": "6 O at 2.10 to 2.31 Å", "Se1 and Se2": "3 O at 1.67 to 1.73 Å [SeO₃ trigonal pyramid]", "O1": "1 Se at 1.67 Å and 1 Mn at 2.06 Å (Se–O–Mn 155°)", "O2, O4, O5 and O6": "1 Se at 1.70 to 1.73 Å and 2 Mn at 2.10 to 2.32 Å", "O3": "1 Se at 1.71 Å and 3 Mn (1 at 2.14, 1 at 2.31 and 1 at 2.71 Å)"}, "shortest_distances_of_other_pairs_Å": {"Mn–Mn": 3.32}, "lowest_mixture_of_other_formulas": [{"formula": "Mn3O(SeO3)3", "space_group": "C2/m", "share_of_atoms": 0.889, "formation_energy_eV_per_atom": -1.445, "structure_is_from": "the Materials Project"}, {"formula": "Mn3O4", "space_group": "I4_1/amd", "share_of_atoms": 0.078, "formation_energy_eV_per_atom": -2.061}, {"formula": "Se", "share_of_atoms": 0.033}], "energy_above_that_mixture_meV_per_atom": -1}, "measured": ["Measured at an unlisted temperature: a = 5.254 Å, b = 8.254 Å, c = 13.785 Å and β = 99.01° (Larrañaga et al., Dalton Transactions, 2005; COD 7008300). The relaxed volume is 1.6% larger. In the measured cell, the relaxed fractional coordinates put every atom within 0.07 Å of its measured place.", "Measured on MnSeO3 (amorphous): formation enthalpy -1.439 eV/atom (298 K, solution calorimetry).", "Measured on MnSeO3 (amorphous): formation enthalpy -165.9 kcal/mol (298 K, solution calorimetry).", "Measured: volume 14.35 Å³/atom (293 K, diffraction).", "Measured: volume 14.76 Å³/atom (293 K, diffraction)."], "notes_on_the_results": {"notes": ["Through its 6 O, Mn1 shares edges with 1 Mn and 1 Se, and corners with 5 Mn (Mn–O–Mn 115 to 142°) and 4 Se. Through its 6 O, Mn2 shares edges with 2 Mn and 1 Se, and corners with 3 Mn (Mn–O–Mn 115 to 142°) and 4 Se. Through its 3 O, Se1 shares corners with 5 Mn. Through its 3 O, Se2 shares edges with 2 Mn, and corners with 3 Mn.", "The crystal lies 6 meV per atom above another structure of this formula, a measured one (COD 7008301) in space group P2_1/c too but with its atoms arranged differently. That structure has a formation energy of −1.451 eV per atom and 14.5 Å³ per atom, and is listed with 40 atoms in its primitive cell. On its own mesh of k-points, that structure's gap is 3.3 eV in r²SCAN+U (a full calculation may find another magnetic order, and a gap that differs by about 1 eV).", "Occupations of the d shells' natural orbitals, out of 1 for each spin, with U = 1.7 eV on Mn: Mn1, majority 1.00 × 2, 0.99 × 2, 0.98 and minority 0.08, 0.06, 0.04, 0.03, 0.02; Mn2, majority 1.00 × 2, 0.99 × 3 and minority 0.09, 0.07, 0.03, 0.02 × 2.", "The band gap is indirect, from Γ to the zone-boundary point k = (0.5, 0, 0). The least direct gap lies at the zone-boundary point k = (0.5, 0, 0). Here k is in the reciprocal axes of the conventional cell."]}, "run_times": {"relaxation_and_ground_state": ["The learned potential PET-OMat, first guess at the structure, which DFT may not use (40 atoms): 19 s on 4 vCPUs (AMD EPYC).", "r²SCAN+U single point, 58 runs (spin-polarised): from 12 s (40 atoms, 20 k-points, light settings) to 80 s (40 atoms, 72 k-points) on 16 vCPUs (AMD EPYC), summing to 26 min.", "r²SCAN+U relaxation (40 atoms, 16 k-points, spin-polarised, 7 steps): 44 s on 16 vCPUs (AMD EPYC).", "r²SCAN+U single point with band energies, 2 runs (40 atoms, 72 k-points, spin-polarised): 2.0 min (bands at 30 k-points) and 3.2 min (bands at 90 k-points) on 16 vCPUs (AMD EPYC).", "Together these used 8.5 vCPU-hours."]}}